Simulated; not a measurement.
{"formula": "Sr2(O2)F2", "space_group": "C2/m", "property": "Seebeck coefficient against doping and temperature", "of": {"carriers": "holes"}, "method": {"name": "Boltzmann equation at a constant relaxation time, on r²SCAN's bands with spin–orbit coupling", "program": "The DFT code and BoltzTraP2 26.3.1", "known_error": "In our only tests with gaps over 1 eV in r²SCAN, on three oxides and TiCoSb, whose gaps reach 2.2 eV, it fell short of all 14 measured coefficients, typically by a third."}, "notes": ["BoltzTraP2 interpolated the bands from 641 k-points that symmetry leaves distinct, and misses further points near the edges by about 1 meV.", "Each mass is that of one parabolic band with as many holes and the same conductivity or Seebeck coefficient.", "While one sign of carrier conducts, the coefficient depends on how the relaxation time changes with energy, and not on its length. The second set of values has scattering in proportion to the density of states, which in doped crystals missed measurements by more, nearly always falling short, and sometimes had the wrong sign.", "Doping only moves the Fermi level in the static crystal's bands, which is crude at 10²¹ per cm³. Phonon drag and polarons are left out, and whether the crystal can be so doped or so heated isn't calculated.", "The remaining notes are on the crystal's structure and ground state.", "The gap in r²SCAN is typically 20 to 30% too narrow, by our tests."], "caution": "Some of these results are doubtful; see the notes after them.", "values": {"net_doping_per_cm3": [1e+18, 1e+19, 1e+20, 1e+21], "seebeck_coefficient_microvolt_per_K": {"300 K": [663, 464, 266, 80], "600 K": [732, 534, 336, 147], "900 K": [786, 588, 390, 200]}, "seebeck_coefficient_with_scattering_by_density_of_states_microvolt_per_K": {"300 K": [645, 447, 248, 51], "600 K": [696, 497, 299, 99], "900 K": [737, 538, 340, 144]}, "seebeck_coefficient_by_axis_microvolt_per_K": {"best conducting": {"300 K": [669, 470, 272, 89], "600 K": [739, 540, 343, 153], "900 K": [786, 588, 390, 198]}, "second": {"300 K": [653, 455, 256, 62], "600 K": [718, 520, 322, 135], "900 K": [784, 585, 388, 204]}, "third": {"300 K": [710, 511, 310, 105], "600 K": [830, 632, 436, 260], "900 K": [905, 707, 509, 316]}}, "conductivity_over_relaxation_time_1e18_per_ohm_m_s": {"300 K": [0.0092, 0.092, 0.91, 7.7], "600 K": [0.0072, 0.072, 0.71, 6.1], "900 K": [0.0054, 0.054, 0.54, 4.8]}, "conductivity_over_relaxation_time_by_axis_1e18_per_ohm_m_s": {"best conducting": {"300 K": [0.017, 0.17, 1.7, 16], "600 K": [0.014, 0.14, 1.4, 13], "900 K": [0.011, 0.11, 1.1, 9.8]}, "second": {"300 K": [0.01, 0.1, 1.0, 7.6], "600 K": [0.0072, 0.072, 0.71, 5.6], "900 K": [0.0052, 0.052, 0.51, 4.5]}, "third": {"300 K": [2.8e-05, 0.00028, 0.0029, 0.034], "600 K": [3.6e-05, 0.00036, 0.0036, 0.04], "900 K": [4.6e-05, 0.00046, 0.0047, 0.05]}}, "fermi_level_below_the_valence_band_top_eV": {"300 K": [-0.15, -0.09, -0.03, 0.07], "600 K": [-0.34, -0.22, -0.1, 0.04], "900 K": [-0.56, -0.38, -0.2, -0.01]}, "conductivity_mass_in_electron_masses": {"300 K": [3.1, 3.1, 3.1, 3.6], "600 K": [3.9, 3.9, 4.0, 4.6], "900 K": [5.2, 5.2, 5.3, 5.9]}, "seebeck_mass_in_electron_masses": {"300 K": [3.7, 3.7, 3.6, 2.8], "600 K": [3.2, 3.2, 3.1, 3.0], "900 K": [3.2, 3.2, 3.2, 3.2]}, "highest_power_factor_over_relaxation_time_1e10_W_per_m_K2_s": {"300 K": 7.9, "600 K": 14, "900 K": 19}, "doping_at_that_power_factor_per_cm3": {"300 K": 3e+20, "600 K": 7e+20, "900 K": 1e+21}, "seebeck_coefficient_at_that_power_factor_microvolt_per_K": {"300 K": 175, "600 K": 176, "900 K": 200}, "gap_of_these_bands_eV": 3.5}, "structure": {"cell": {"a": 6.43, "b": 4.43, "c": 6.546, "beta": 93.71}, "sites": [["Sr", "4i", 0.1983, 0, 0.7594], ["O", "4g", 0, 0.3318, 0], ["F", "4i", 0.1845, 0, 0.3753]], "relaxed_in": "r²SCAN", "starting_structure": "a calculated one from the Open Quantum Materials Database"}, "ground_state": {"method": "r²SCAN", "program": "dft", "energy_above_hull_meV_per_atom": 22, "magnetic_order": "none"}, "notes_on_the_results": {"notes": ["The bands have a gap of 3.50 eV, against a gap of 3.50 eV without spin–orbit coupling.", "Within 0.3 eV of their top, the valence bands have maxima at the zone-boundary point k = (1, 0, 0) (one valley) and at the zone-boundary point k = (1, 0, 0) (one valley, 0.27 eV lower). Here k is in the reciprocal axes of the conventional cell. Valleys with a barrier of under 15 meV between them count as one.", "The values without an axis are for grains of all orientations side by side. In so low a symmetry the axes are the conductivity's principal ones, which are found anew at each doping and temperature. It can conduct under 5% as well along the third as it does at best, so the coefficient there is of little use.", "The highest power factor is sought among the dopings of 10¹⁷ to 10²¹ per cm³ that give the coefficient the carriers' own sign, and leave the Fermi level within 0.5 eV of the gap. At 900 K it is still rising at one of those limits."]}, "run_times": {"this_property": ["r²SCAN+SOC single point with band energies, 3 runs (6 atoms, 100 k-points): from 8 s (bands at 117 k-points) to 17 s (bands at 297 k-points) on 16 vCPUs (Intel Xeon), summing to 41 s.", "BoltzTraP2, band interpolation and Boltzmann transport (6 atoms, 3 bands, 641 irreducible k-points): 9 s on 4 vCPUs (AMD EPYC).", "BoltzTraP2, band interpolation and search for valleys (6 atoms, 3 bands, 641 irreducible k-points): 7 s on 4 vCPUs (AMD EPYC).", "Together these used 12 vCPU-minutes."]}}